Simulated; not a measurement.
{"formula": "Ba3Sb2O", "space_group": "Pbam", "property": "relaxed structure and formation energy", "method": {"name": "r²SCAN+rVV10", "program": "dft", "known_error": "On compounds with a large volume per atom in our tests, it missed measured formation enthalpies by 0.06 eV per atom and volumes by 1.7% on average. Its competing phases and elements may have used one too. Put on one zero, their energies agreed within 0.13 meV per atom in nine of ten, but about one magnetic run in fifty ended in another state."}, "notes": ["A learned potential took the relaxation's first steps, and DFT finished it. No distortion of lower symmetry was looked for, except any that an order of spins or orbitals brings, so the crystal may be unstable against one.", "The values with spin–orbit coupling rest on a further run, with no atom moved. All the others leave it out.", "The hull is built from a list of measured and predicted phases of these elements, in the same method. Most of those were relaxed by a learned potential and then loosely by DFT, which in a few left the potential's cell as it was.", "A label such as Ba1 counts that element's sites, in the structure's order.", "The formation energy is relative to bcc Ba, rhombohedral Sb and O₂ molecules.", "Our list of phases has no other structure of this formula, so none was compared.", "Without spin–orbit coupling, a narrow gap in r²SCAN+rVV10 of a compound of Sb, Te, Hg or Tl can be too wide as well as too narrow."], "caution": "Some of these results are doubtful; see the notes after them.", "structure": {"cell": {"a": 12.45, "b": 12.689, "c": 5.087}, "sites": [["Ba", "4g", 0.0289, 0.1734, 0], ["Ba", "4g", 0.1812, 0.5157, 0], ["Ba", "4h", 0.2445, 0.7391, 0.5], ["Sb", "4h", 0.0121, 0.3879, 0.5], ["Sb", "4h", 0.1121, 0.9785, 0.5], ["O", "4g", 0.2299, 0.1942, 0]], "relaxed_in": "r²SCAN+rVV10", "before_relaxation": {"source": "a measured one from the Crystallography Open Database", "space_group": "Pbam", "cell": {"a": 12.423, "b": 12.63, "c": 5.101}, "sites": [["Ba", "4g", 0.0273, 0.1739, 0], ["Ba", "4g", 0.1805, 0.5152, 0], ["Ba", "4h", 0.2441, 0.7412, 0.5], ["Sb", "4h", 0.0111, 0.3874, 0.5], ["Sb", "4h", 0.1127, 0.9817, 0.5], ["O", "4g", 0.2293, 0.1977, 0]]}}, "values": {"formation_energy_eV_per_atom": -1.787, "energy_above_hull_meV_per_atom": 0, "cohesive_energy_eV_per_atom": 4.31, "band_gap_eV": 0.66, "gap_is_direct": false, "least_direct_gap_eV": 0.75, "density_g_per_cm3": 5.55, "volume_Å3_per_atom": 33.48, "magnetic_order": "none", "formation_energy_with_spin_orbit_eV_per_atom": -1.789, "band_gap_with_spin_orbit_eV": 0.61, "least_direct_gap_with_spin_orbit_eV": 0.71, "dimensions_of_bonding": 3, "is_polar": false, "nearest_neighbours_Å": {"Ba–O": 2.52, "Sb–Sb": 2.84}, "neighbours": {"Ba1": "1 O at 2.52 Å and 6 Sb (2 at 3.64, 2 at 3.70 and 2 at 3.73 Å)", "Ba2": "1 O at 2.52 Å and 6 Sb (2 at 3.65, 2 at 3.68 and 2 at 3.71 Å)", "Ba3": "2 O at 2.63 Å (151° apart) and 4 Sb at 3.46 to 3.76 Å", "Sb1": "1 Sb at 2.86 Å and 8 Ba at 3.57 to 3.73 Å", "Sb2": "1 Sb at 2.84 Å and 8 Ba at 3.46 to 3.76 Å", "O": "4 Ba (2 at 2.52 and 2 at 2.63 Å)"}, "shortest_distances_of_other_pairs_Å": {"Ba–Ba": 3.89}, "lowest_mixture_of_other_formulas": [{"formula": "Ba4Sb2O", "space_group": "I4mm", "share_of_atoms": 0.467, "formation_energy_eV_per_atom": -1.814, "structure_is_by_analogy": true}, {"formula": "Ba2Sb3", "space_group": "P2_1/c", "share_of_atoms": 0.333, "formation_energy_eV_per_atom": -1.057, "structure_is_from": "the Materials Project"}, {"formula": "BaO", "space_group": "Fm-3m", "share_of_atoms": 0.2, "formation_energy_eV_per_atom": -2.831, "structure_is_from": "the Materials Project"}], "energy_above_that_mixture_meV_per_atom": -22}, "measured": ["Measured at an unlisted temperature: a = 12.423 Å, b = 12.630 Å and c = 5.101 Å (Boss et al., Acta Crystallographica C, 2001; COD 2011977). The relaxed volume is 0.4% larger. In the measured cell, the relaxed fractional coordinates put every atom within 0.05 Å of its measured place.", "Measured: volume 33.35 Å³/atom (293 K, diffraction)."], "notes_on_the_results": {"notes": ["With a gap as narrow as this crystal's, r²SCAN+rVV10 can put the wrong valley lowest, as it does in Ge.", "The relaxed crystal is itself among the listed phases, one from the Materials Project, and the Materials Project or the COD lists a sample in its space group.", "No moments survive from a start with parallel spins.", "The band gap is indirect, from Γ to a point near k = (0.31, 0.44, 0.01). At their nearest, the two edges' k-points lie 0.27 Å⁻¹ apart. The least direct gap lies at a point near k = (0.15, 0.46, 0). Here k is in the reciprocal axes of the conventional cell."]}, "run_times": {"relaxation_and_ground_state": ["r²SCAN+rVV10 single point, 2 runs (24 atoms): 16 s (12 k-points, spin-polarised) and 16 s (72 k-points) on 16 vCPUs (AMD EPYC).", "r²SCAN+rVV10 single point (24 atoms, 20 k-points): 27 s on 4 vCPUs (AMD EPYC).", "r²SCAN+rVV10 relaxation (24 atoms, 24 k-points, 5 steps): 19 s on 16 vCPUs (AMD EPYC).", "r²SCAN+rVV10 single point with band energies, 4 runs (24 atoms, 32 k-points): from 19 s (bands at 20 k-points) to 27 s (bands at 37 k-points) on 16 vCPUs (AMD EPYC), summing to 98 s.", "r²SCAN+rVV10+SOC single point with band energies (24 atoms, 20 k-points, bands at 15 k-points): 39 s on 16 vCPUs (AMD EPYC).", "Together these used 52 vCPU-minutes."]}}